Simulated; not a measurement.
{"film": "amorphous TiO₂", "guest": "Li", "charge": "+1", "method": "Plane-wave PAW DFT in our DFT code, at Γ, in fixed periodic cells with one added atom of the guest. Many starts were proposed by a learned potential, and r²SCAN found every structure here, with a cutoff of 330 eV, coarse grids and a held total spin. Energies are single points at those structures, with a free spin and the program's search for lower electronic states, in r²SCAN, r²SCAN+rVV10 and PBEsol at 570 eV, and in HSE06 and DD-PBE0 at 510 eV. (The cutoffs are smooth, and the program's warnings quote their upper ends, 10% higher.) Another method may prefer another site, spin or path than r²SCAN's. DD-PBE0 is PBE0 with 1/ε∞ of exact exchange, here 0.18. A full shell with a wide gap was tested for a magnetic state only in r²SCAN. There is no spin–orbit coupling, and no thermal or zero-point term. A cell's highest filled and lowest empty Kohn–Sham levels are given where they lie at the guest, shifted for its images, which can put them outside the gap.", "cells": "The film is modelled by 6 periodic cells, with no surface, which were chosen from 8 for a low energy and a wide gap. First the learned potential PET-MAD-S 1.6 quenched them from the melt at a median rate of about 50 K/ps, with springs to keep hot anions from pairing. r²SCAN, in an earlier build of our DFT code, then aged each by keeping whichever of over 100 local disturbances lowered it, and r²SCAN+rVV10 relaxed it to zero stress. This record uses 3 of them.", "check_against_measurements": "This film and charge haven't been checked. In the method's main check, which it missed, singly charged ions' barriers in SiO₂ and As₂Se₃ were about a quarter too low. Six looser comparisons were from 56% too low to 31% too high, and four disputed or doubtful measurements were missed by factors of 2 to 9.", "known_errors": "Cells' barriers scatter by a median 21% of their mean. A missed chain leaves a barrier too high, and a missed site too low. Searched twice as hard from another seed, 11 barriers under 2.8 eV moved by a mean of 7% (37% at worst). Higher ones are usually too high: 11 moved by a mean of 12% (39% at worst), mostly downwards. The RPA, at r²SCAN's structures, differed from 113 full shells' barriers by a mean of 4%, and VASP's r²SCAN from 14 barriers by 1%. In cells four times as large, 9 barriers at charge +1 moved by a mean of 1.4%, and 3 other saddles weren't found again. Real films have rarer and deeper traps, and other defects, than a few small cells do.", "film_alone": {"atoms_in_a_cell": {"O": 72, "Ti": 36}, "density_g_per_cm3": 3.83, "r²SCAN_permittivity_at_Γ_as_a_median_of_three_cells": {"static": 33.0, "optical": 5.44}, "gap_at_Γ_eV": {"r²SCAN": 3.01, "r²SCAN+rVV10": 3.01, "PBEsol": 2.63, "HSE06": 4.2, "DD-PBE0": 4.3}}, "definitions": "A cell's barrier is the highest top on the lowest chain of hops found that takes the guest from its lowest site to a site at least 10 Å away, and counts from the lowest site. The search, in r²SCAN, pulled the guest from the low sites in many directions, ran elastic bands between some of them, converged the saddles that mattered, and relaxed to both sides of each. The other methods were run only at the first site and r²SCAN's one or two highest tops, so they can miss their own highest. It's that atom's own barrier, with no field and no other defect. The charge is the whole cell's, and the barrier has no correction for its images. The film's strain energy is that of its atoms as they stand, with the guest taken away, over the untouched film. Its lasting change compares the last site with the first, each emptied and relaxed. Two of the film's atoms count as bonded up to 0.33 Å over their covalent radii's sum, unless both are Si, Ge, B or P and they share two or more N, O or C neighbours. A bond is listed as broken or made only if their distance also changes by over 0.5 Å, and a metal's contacts with metals, Si or Ge aren't listed.", "this_charge's_mean_energy_over_the_stablest_at_mid-gap_eV": {"r²SCAN": 0.0, "HSE06": 0.0}, "mean_barrier_eV": {"r²SCAN": 1.38, "r²SCAN+rVV10": 1.39, "PBEsol": 1.22, "HSE06": 1.28, "DD-PBE0": 1.3}, "methods_spread_percent_of_r²SCAN's": 12, "methods_agree_on_the_cells'_order": true, "rates": {"about": "log₁₀ of the rate a second of such a move, from each method's mean barrier, with an assumed prefactor of 10¹³ a second, no field, and the film and the charge unchanged. An error of 0.2 eV is 1.5 powers of ten at 400 °C.", "100 °C": {"r²SCAN": -5.6, "r²SCAN+rVV10": -5.8, "PBEsol": -3.5, "HSE06": -4.3, "DD-PBE0": -4.6, "r²SCAN's_slowest_and_fastest_cells": [-6.4, -4.3]}, "400 °C": {"r²SCAN": 2.7, "r²SCAN+rVV10": 2.6, "PBEsol": 3.9, "HSE06": 3.4, "DD-PBE0": 3.3, "r²SCAN's_slowest_and_fastest_cells": [2.3, 3.4]}}, "by_cell": {"cell 1": {"search": "201 pulls and 15 bands met 40 sites and 9 converged saddles, in 4,262 force calls, of which the last 3,785 gained little or nothing.", "barrier_eV": {"r²SCAN": 1.44, "r²SCAN+rVV10": 1.46, "PBEsol": 1.23, "HSE06": 1.29, "DD-PBE0": 1.33, "RPA on r²SCAN's orbitals, at Γ only, with a screening cutoff of 400 eV": 1.51}, "r²SCAN": {"lowest_site": {"film's_bonds_changed": "none", "neighbours_Å": "O 2.04, O 2.07, O 2.14, O 2.17", "guest's_Bader_charge_e": 0.92, "cell's_moment_μB": 0, "film's_strain_energy_eV": 0.42, "atoms_within_3.6_Å_of_the_guest_xyz": "O 0.97 1.74 0.45; O -1.44 -0.34 -1.45; O 1.79 -0.14 -1.17; O -0.35 -0.83 1.97; O 0.48 -2.41 -1.80; O 1.21 -2.66 0.88; Ti 2.45 1.57 -0.95; Ti -1.40 -2.05 -2.05; Ti 2.10 1.41 2.03; Ti 1.11 -1.84 2.51; O 2.34 -0.39 2.32; Ti 2.21 -1.64 -2.08; Ti -2.36 1.05 -2.31; O 0.23 1.28 3.28; O -1.29 2.89 1.66"}, "highest_top": {"distance_from_the_lowest_site_Å": 4.2, "film's_bonds_changed_since_then": {"broken": {"Ti–O": 6}, "made": {"Ti–O": 2}}, "neighbours_Å": "O 1.71, O 1.76, O 1.79, O 2.28", "guest's_Bader_charge_e": 0.88, "cell's_moment_μB": 0, "film's_strain_energy_eV": 1.13, "atoms_within_3.6_Å_of_the_guest_xyz": "O 0.08 1.13 -1.28; O 1.44 -0.55 0.86; O -1.63 -0.66 0.31; O -0.82 1.42 1.59; O 1.37 -1.21 -1.83; Ti -2.33 1.07 0.45; Ti 0.54 -1.92 1.67; Ti 1.65 0.61 -2.12; O 0.23 -3.00 0.06; Ti -1.18 1.16 -2.68; Ti 3.02 0.45 0.91; O -2.66 1.45 -1.38; O -1.66 -0.56 -2.88; O 0.15 -0.91 3.29; Ti -2.51 -2.29 0.54; O 3.22 0.69 -1.01; O 2.09 1.24 2.48; Ti 0.09 1.11 3.29; Ti 1.00 -2.96 -1.69; O -1.30 -2.64 2.07"}, "hops": [{"top_eV": 0.81, "neighbours_at_the_top_Å": "O 1.83, O 1.87, O 1.95", "next_site_eV": 0.53, "neighbours_there_Å": "O 1.96, O 1.96, O 2.00, O 2.13, O 2.22", "guest_moves_Å": 2.9, "film's_largest_move_Å": 0.3}, {"top_eV": 1.44, "neighbours_at_the_top_Å": "O 1.71, O 1.76, O 1.79, O 2.28", "next_site_eV": 1.09, "neighbours_there_Å": "O 1.78, O 1.92, O 1.96, O 2.06, O 2.54", "guest_moves_Å": 4.1, "film's_largest_move_Å": 0.6, "lesser_sites_passed": 2}, {"top_eV": 1.32, "neighbours_at_the_top_Å": "O 1.86, O 1.89, O 1.91, O 2.34, O 2.47", "next_site_eV": 0.64, "neighbours_there_Å": "O 1.90, O 1.92, O 2.02, O 2.03, O 2.23", "guest_moves_Å": 5.1, "film's_largest_move_Å": 0.6, "lesser_sites_passed": 4}, {"top_eV": 1.29, "neighbours_at_the_top_Å": "O 1.71, O 1.78, O 1.81", "next_site_eV": 0.53, "neighbours_there_Å": "O 1.96, O 1.96, O 2.00, O 2.13, O 2.22", "guest_moves_Å": 2.6, "film's_largest_move_Å": 0.2}, {"top_eV": 0.71, "top_is": "a site with next to no barrier beside it", "neighbours_at_the_top_Å": "O 1.90, O 1.97, O 2.02, O 2.08, O 2.38", "next_site_eV": 0.71, "neighbours_there_Å": "O 1.90, O 1.97, O 2.02, O 2.08, O 2.38", "guest_moves_Å": 0.9, "film's_largest_move_Å": 0.5}], "film's_bonds_changed_at_the_end": {"broken": {"Ti–O": 1}, "made": {"Ti–O": 2}}, "lasting_change_in_the_film_eV": 0.0}}, "cell 2": {"search": "214 pulls and 19 bands met 30 sites and 6 converged saddles, in 4,404 force calls, of which the last 3,782 gained little or nothing.", "barrier_eV": {"r²SCAN": 1.41, "r²SCAN+rVV10": 1.43, "PBEsol": 1.26, "HSE06": 1.31, "DD-PBE0": 1.34}, "r²SCAN": {"lowest_site": {"film's_bonds_changed": "none", "neighbours_Å": "O 2.01, O 2.06, O 2.11, O 2.12", "guest's_Bader_charge_e": 0.92, "cell's_moment_μB": 0, "film's_strain_energy_eV": 0.41, "atoms_within_3.6_Å_of_the_guest_xyz": "O -0.27 -0.39 -1.95; O 1.29 -1.60 -0.01; O 0.49 1.05 1.77; O -1.58 -0.61 1.27; O 0.02 2.52 -0.55; O 2.19 0.69 -1.81; O -1.20 -2.58 -0.81; O 2.93 0.42 0.53; Ti -1.43 0.53 2.65; Ti 0.00 2.90 1.18; Ti 2.92 -0.95 -0.79; Ti 0.51 -3.20 0.05; Ti 1.17 -0.24 -3.07; O -1.78 2.21 1.69; Ti 2.31 0.75 2.29; Ti -2.29 -2.32 0.82; Ti -1.29 -1.87 -2.51; O -1.85 1.63 -2.53"}, "highest_top": {"distance_from_the_lowest_site_Å": 3.0, "film's_bonds_changed_since_then": "none", "neighbours_Å": "O 1.71, O 1.75, O 1.80", "guest's_Bader_charge_e": 0.88, "cell's_moment_μB": 0, "film's_strain_energy_eV": 0.83, "atoms_within_3.6_Å_of_the_guest_xyz": "O 0.05 1.70 -0.22; O 1.64 -0.62 0.12; O -0.84 -1.59 -0.15; Ti 0.80 -2.29 -0.26; O -2.50 0.42 -0.41; Ti -1.62 2.00 0.32; Ti -2.58 -1.25 0.58; Ti 1.73 2.64 -0.11; O -2.04 1.30 2.04; O 0.86 -2.78 1.51; Ti 3.19 -0.45 -0.79; O 2.75 1.54 -1.23; O -2.06 -0.75 -2.66; O 2.26 -2.11 -1.65; O -1.98 -1.89 2.25; O 2.00 2.42 1.71"}, "hops": [{"top_eV": 1.41, "neighbours_at_the_top_Å": "O 1.71, O 1.75, O 1.80", "next_site_eV": 0.47, "neighbours_there_Å": "O 1.87, O 1.91, O 2.00, O 2.07", "guest_moves_Å": 4.7, "film's_largest_move_Å": 0.2}, {"top_eV": 0.85, "neighbours_at_the_top_Å": "O 1.95, O 1.95", "next_site_eV": 0.55, "neighbours_there_Å": "O 1.96, O 2.03, O 2.06", "guest_moves_Å": 5.1, "film's_largest_move_Å": 0.3, "lesser_sites_passed": 2}, {"top_eV": 1.01, "neighbours_at_the_top_Å": "O 1.82, O 1.90, O 2.06, O 2.21", "next_site_eV": 0.25, "neighbours_there_Å": "O 2.01, O 2.02, O 2.04, O 2.06, O 2.51", "guest_moves_Å": 4.1, "film's_largest_move_Å": 0.3}], "film's_bonds_changed_at_the_end": "none", "lasting_change_in_the_film_eV": 0.0}}, "cell 3": {"search": "210 pulls and 26 bands met 65 sites and 26 converged saddles, in 7,167 force calls, until nothing was left to try.", "barrier_eV": {"r²SCAN": 1.28, "r²SCAN+rVV10": 1.29, "PBEsol": 1.18, "HSE06": 1.24, "DD-PBE0": 1.24}, "r²SCAN": {"lowest_site": {"film's_bonds_changed": "none", "neighbours_Å": "O 1.96, O 2.06, O 2.13, O 2.14, O 2.14, O 2.47", "guest's_Bader_charge_e": 0.91, "cell's_moment_μB": 0, "film's_strain_energy_eV": 0.46, "atoms_within_3.6_Å_of_the_guest_xyz": "O 1.71 -0.93 0.27; O 1.14 1.38 -1.01; O -2.10 -0.04 -0.36; O -0.62 1.84 0.89; O -0.04 -0.98 -1.90; O -1.18 -0.35 2.14; O -1.09 -2.37 0.13; Ti 2.67 0.49 -0.26; Ti -2.33 -1.28 1.09; Ti -1.78 -0.26 -2.26; Ti -2.04 2.14 -0.17; O -1.71 1.73 -2.05; O 1.76 -0.05 2.67; Ti -0.04 -2.94 -1.37; Ti -1.14 1.66 2.68; Ti 2.08 -1.66 2.06; O 2.59 1.92 1.07; O 0.37 -2.25 2.57; Ti 0.93 3.10 -1.33"}, "highest_top": {"distance_from_the_lowest_site_Å": 2.3, "film's_bonds_changed_since_then": "none", "neighbours_Å": "O 1.70, O 1.84, O 1.92, O 2.08", "guest's_Bader_charge_e": 0.89, "cell's_moment_μB": 0, "film's_strain_energy_eV": 0.91, "atoms_within_3.6_Å_of_the_guest_xyz": "O -1.69 -0.03 -0.13; O 1.83 -0.04 0.16; O 0.35 -0.40 -1.85; O -0.34 0.25 2.03; Ti 1.45 -0.14 2.09; Ti 1.86 -1.48 -1.26; Ti 0.13 1.25 -2.40; Ti -2.10 -0.27 1.70; O 1.04 -1.95 1.71; O 1.22 2.23 -1.29; O -1.57 1.87 -1.82; Ti 2.55 1.79 0.01; O 0.95 -2.90 -0.72; O -2.06 -2.24 1.20; O 2.02 1.73 1.92; Ti -3.04 0.21 -1.24"}, "hops": [{"top_eV": 1.28, "neighbours_at_the_top_Å": "O 1.70, O 1.84, O 1.92, O 2.08", "next_site_eV": 0.65, "neighbours_there_Å": "O 2.02, O 2.04, O 2.05", "guest_moves_Å": 5.0, "film's_largest_move_Å": 0.2, "lesser_sites_passed": 1}, {"top_eV": 0.91, "neighbours_at_the_top_Å": "O 1.78, O 1.94, O 2.22, O 2.28, O 2.40, Ti 2.56", "next_site_eV": 0.2, "neighbours_there_Å": "O 1.93, O 1.95, O 2.03, O 2.13, O 2.14", "guest_moves_Å": 4.7, "film's_largest_move_Å": 0.2, "lesser_sites_passed": 1}, {"top_eV": 0.94, "top_is": "the highest point of a pull or a band, as no saddle converged", "neighbours_at_the_top_Å": "O 1.88, O 2.05, O 2.13, O 2.15, O 2.25, O 2.45, Ti 2.46", "next_site_eV": 0.69, "neighbours_there_Å": "O 1.90, O 1.98, O 2.23, O 2.26", "guest_moves_Å": 1.7, "film's_largest_move_Å": 0.7}, {"top_eV": 1.03, "neighbours_at_the_top_Å": "O 1.76, O 1.84, O 1.85", "next_site_eV": 0.38, "neighbours_there_Å": "O 1.84, O 1.86, O 1.94, O 1.98", "guest_moves_Å": 3.3, "film's_largest_move_Å": 0.2}, {"top_eV": 1.24, "neighbours_at_the_top_Å": "O 1.71, O 1.79, O 2.00, O 2.41, O 2.53", "next_site_eV": 0.12, "neighbours_there_Å": "O 1.92, O 1.98, O 2.01, O 2.02, O 2.38", "guest_moves_Å": 6.1, "film's_largest_move_Å": 0.8, "lesser_sites_passed": 2}], "film's_bonds_changed_at_the_end": {"broken": {"Ti–O": 1}}, "lasting_change_in_the_film_eV": 0.0}}}, "run_times": ["further relaxations at one charge, in r²SCAN at the searches' cutoff, in our DFT code, 3 runs (109 atoms): 867 to 994 s each on 8 vCPUs (AMD EPYC).", "a stretch of the search for hops, in r²SCAN at the searches' cutoff, in our DFT code, 7 runs (109 atoms): 3,406 to 7,474 s each on 8 vCPUs (AMD EPYC, Intel Xeon).", "bands that could complete a lower chain, in r²SCAN at the searches' cutoff, in our DFT code, 2 runs (109 atoms): 18 to 23 s each on one H100.", "single points in r²SCAN, with the search for lower states, in our DFT code, 8 runs (108 to 109 atoms): 213 to 1,143 s each on 8 vCPUs (AMD EPYC, Intel Xeon).", "single points in r²SCAN, then r²SCAN+rVV10, then PBEsol, with the search for lower states, in our DFT code, 8 runs (109 atoms): 127 to 214 s each on 8 vCPUs (AMD EPYC, Intel Xeon).", "single points in HSE06, then DD-PBE0, with the search for lower states, in our DFT code, 8 runs (109 atoms): 14 to 23 s each on one H200.", "relaxations of the film with the guest taken out, in r²SCAN at the searches' cutoff, in our DFT code, 3 runs (108 atoms): 85 to 299 s each on 4 vCPUs (AMD EPYC).", "single point with r²SCAN, then the RPA, in our DFT code, 3 runs (109 atoms): 31 to 36 s each on one H200."]}